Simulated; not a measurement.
{"formula": "BaCa(CO3)2", "space_group": "P2_1/m", "property": "point defect", "of": {"defect": "F on O's site", "site": ["O", "2e", 0.64, 0.25, 0.5085]}, "method": {"name": "r²SCAN supercell at one k-point, searched from several starting structures in PBEsol, relaxed in VASP, given its energies by single points in our DFT code, corrected for its size, and set against HSE06's band edges", "program": "VASP 6.6.1 for the supercells' structures, with our DFT code for their energies, our DFT code for the band edges and the permittivity, and pydefect 0.10.1 for the correction", "known_error": "Twenty donors' levels were 0.15 eV from measured ones on average, but the seven deeper than 0.1 eV were 0.4 off and the worst 1.4; formation energies were 0.5 eV off for Schottky and Frenkel pairs, nearly all in halides, and a like calculation of neutral oxygen vacancies was 0.8 eV off. All those tests but the oxygen vacancies' had VASP's energies for the supercells, and not our DFT code's. The cells weren't relaxed again in our DFT code, which would usually change the energies only slightly. A capture's relaxation and emission peak are more sensitive to that."}, "notes": ["The remaining notes are on the crystal's structure and ground state.", "The gap in r²SCAN is typically 20 to 30% too narrow, by our tests."], "caution": "Some of these results are doubtful; see the notes after them.", "values": {"host_band_gap_eV": 6.72, "stable_charges": [1, -1], "further_charges_may_be_stable": true, "transition_levels": [{"charges": "+1/-1", "above_valence_band_eV": 3.48, "below_conduction_band_eV": 3.24}], "formation_energy_with_fermi_level_at_valence_band_top_eV": {"+1": -1.03, "0": 2.5, "-1": 5.94}, "formation_energy_with_fermi_level_in_mid_gap_eV": 2.33, "growth_for_these_energies": {"favours_the_defect": "most", "chemical_potentials_from_elements_at_0_K_eV": {"F": -3.35, "O": -2.05}, "in_equilibrium_with": ["elemental C", "solid BaCO₃ from the Materials Project", "solid CO₂ from the Materials Project", "solid BaCa₂(CO₃)₂F₂ from the Materials Project"]}, "capture_of_a_carrier": {"charge_before": -1, "captures": "hole", "zero_phonon_line_eV": 3.43, "relaxation_energy_eV": 1.91, "mean_phonon_energy_meV": 93, "huang_rhys_factor": null, "classical_barrier_to_nonradiative_capture_eV": 0.3, "emission_peak_if_radiative_eV": 1.52, "emission_width_at_300_K_eV": 1.02}}, "structure": {"cell": {"a": 6.541, "b": 5.249, "c": 8.094, "beta": 106.21}, "sites": [["Ba", "2e", 0.2102, 0.25, 0.3518], ["Ca", "2e", 0.3038, 0.25, 0.8767], ["C", "2e", 0.7478, 0.25, 0.399], ["C", "2e", 0.7531, 0.25, 0.8854], ["O", "2e", 0.64, 0.25, 0.5085], ["O", "2e", 0.9374, 0.25, 0.8638], ["O", "4f", 0.1923, 0.5382, 0.6538], ["O", "4f", 0.3475, 0.5394, 0.1064]], "relaxed_in": "r²SCAN", "starting_structure": "a measured one from the Crystallography Open Database"}, "ground_state": {"method": "r²SCAN", "program": "our DFT code", "energy_above_hull_meV_per_atom": 0, "magnetic_order": "none"}, "notes_on_the_results": {"notes": ["Charges from +1 to −3 were calculated, in a supercell of 80 atoms whose images lie 10.3 Å apart. There, at one mean-value k-point, away from Γ, VASP relaxed 18 defect structures with PBEsol, and then, with r²SCAN, the best at each charge that the defect held. A relaxation stops, often at its first step in the second functional, once it is predicted to gain under 4 meV more in the first or 8 meV in the second, and that gain is counted. One that runs out of steps may have up to 50 meV left. The size correction (after Kumagai and Oba) uses a static permittivity of 7.4 to 9.6 by axis. Of three sites it is on the one that is lowest at a charge of +1, by 0.08 and 0.16 eV in PBEsol. Its other charges were started only there, and on another site its levels may differ. Of the four sites that O has, only three were calculated.", "Aligned by the mean electrostatic potential, HSE06's valence-band top lies 0.87 eV below r²SCAN's, and its conduction-band bottom 0.47 eV above r²SCAN's, whose gap is 5.38 eV with the supercell's settings. Unless it is said below, a deep level stays put while those edges move, so its depth changes by that edge's shift.", "The formation energies and levels are from single points in our DFT code with r²SCAN, at the same k-point, on the structures that VASP relaxed: the perfect cell's and the defect's at charges of +1, 0, −1, −2 and −3. The elements' energies are our DFT code's too, as the chemical potentials are. The structures, the spins, the orbitals that decide which states count and the relaxation that follows a capture are VASP's. So are r²SCAN's own gap and band edges above, and the energy by which the perfect crystal traps a carrier, which therefore compares only roughly with the energies here.", "The level (+1/−1) takes more than one electron at once, but there the charge 0 lies 0.05 eV higher, so near that a negative U isn't shown.", "At a charge of +1, it has 1 C at 1.43 Å, where O had 1 C at 1.28 Å. At a charge of −1, it has 2 C at 2.50 to 2.84 Å, 3 Ba at 2.52 to 2.75 Å, 7 O at 2.80 to 3.04 Å and 1 Ca at 3.37 Å, where O had 1 C at 1.28 Å, 5 O at 2.23 to 3.18 Å and 2 Ba at 2.92 Å, and lies 0.7 Å off the site, and one C atom has moved 1.0 Å away from the defect's site. At a charge of −3, it has 2 C at 2.44 to 2.72 Å, 3 Ba at 2.53 to 2.81 Å, 5 O at 2.72 to 2.93 Å and 1 Ca at 3.16 Å, where O had 1 C at 1.28 Å, 3 O at 2.23 to 2.99 Å and 2 Ba at 2.92 Å, and lies 0.9 Å off the site, and one C atom has moved 0.7 Å away from the defect's site.", "At a charge of −1 the defect can capture a hole from the valence-band top, which frees 3.43 eV. The atoms then move, by 4.2 amu^½ Å in mass-weighted distance, and give 1.91 eV to phonons, so the emission peaks at 1.52 eV. Of that relaxation, 0.43 eV is the correction for the cell's size, mostly for the ions' polarisation beyond it. The motion and its forces are only those within the cell. By the forces that set off that motion, the phonons' mean energy is 93 meV, and so the Huang–Rhys factor is 21. That makes the band 0.99 eV wide at half its height in the cold, and 1.02 eV at 300 K. The two states' parabolas cross 0.30 eV up, which is the classical barrier to capture without light. Any error in HSE06's gap passes into these energies. This capture is at the level (0/−1), 3.43 eV above the valence-band top and 3.29 eV below the conduction-band bottom. That isn't among the levels above, since the state at a charge of 0 misses being stable by 0.05 eV where it comes nearest. In that state, with one unpaired electron and 52% of the atoms' spin on one C, it has 2 C at 2.25 to 2.56 Å and 3 Ba at 2.62 to 2.80 Å, where O had 1 C at 1.28 Å and 3 Ba at 2.74 to 2.92 Å, and lies 0.5 Å off the site. Stiff modes rule the phonons' mean energy, and far softer ones the atoms' motion, so that Huang–Rhys factor can't be trusted. The hole is taken from its band's edge, though by this method it first traps itself in this crystal, by 0.83 eV, which would lower the zero-phonon line by as much. In our tests in GaN, this method's emission peaks were 0.15 to 0.9 eV too low.", "At a charge of −3, but for the move of the conduction-band bottom to HSE06's, electrons are bound hardly more deeply than in the perfect crystal, if at all, and may lie on the host. So that charge isn't counted. Whether a charge more negative than −1 is stable isn't known, since that turns on an energy that this method can't give.", "F₂ and O₂ are taken as no richer than at 1000 K and 1 bar, and all else is at 0 K. With the Fermi level less than 1.03 eV above the valence-band top, or near enough to the conduction-band bottom, its energy may be below zero, and if so it would form until it had pushed the Fermi level back.", "Only the nearest neighbours are listed, so longer bonds may be left out. HSE06 often makes so wide a gap too narrow, by a few tenths of an eV or, in the widest, by over 2 eV, so levels may lie further from one edge or both than is given, and one just inside the true gap may be missed. The edges' error also passes into the formation energies of charged states, and of those with a shallow or localised carrier.", "At one or more charges, the potentials at the distant atoms, on which the correction for the supercell's size is aligned, disagree among themselves. So that correction is unusually uncertain there, and the values that it's likeliest to spoil aren't given."]}, "run_times": {"this_property": ["Our DFT code, r²SCAN single point, 7 runs: from 9 s (20 atoms, 36 k-points) to 48 s (80 atoms, 1 k-point, spin-polarised) on 4 vCPUs, summing to 3.4 min.", "Our DFT code, HSE06 single point with band energies (20 atoms, 24 k-points, bands at 2 k-points): 53 s on 16 vCPUs (AMD EPYC).", "Our DFT code, r²SCAN single point with band energies (20 atoms, 72 k-points, bands at 4 k-points): 15 s on 4 vCPUs (AMD EPYC).", "Our DFT code, r²SCAN DFPT Γ-point phonons, permittivity and Born charges with their ground state (20 atoms, 36 k-points, further k-points of its own for the field's response): 36 s on 16 vCPUs (AMD EPYC).", "pydefect, finite-size charge corrections, 21 runs: 2 to 3 s each on 4 vCPUs, summing to 44 s.", "Its runs, timed or not, include those on the perfect crystal, and any on an element, but not those behind its hull of competing phases."]}}